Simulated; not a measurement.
{"formula": "Sb2Te2S", "space_group": "R-3m", "property": "doping limits", "method": {"name": "r²SCAN+rVV10 supercells of the charged native defects, at one k-point, corrected for their size, and set against HSE06's band edges", "program": "VASP 6.6.1, with our DFT code for the band edges and the permittivity, and pydefect 0.10.1 for the correction", "known_error": "Where two crystals' limits differed by 0.75 eV or more, the one with the lower value had reached the higher measured carrier density in 26 of 26 p-type pairs, mostly against three oxides, and 36 of 47 n-type ones, and in wide gaps the limits can be too hopeful by 0.7 eV or more."}, "notes": ["A limit is the Fermi level at which the first of these native defects costs nothing, and says nothing of whether a dopant dissolves or is shallow.", "The remaining notes are on the crystal's structure and ground state.", "Without spin–orbit coupling, a narrow gap in r²SCAN+rVV10 of a compound of Sb, Te, Hg or Tl can be too wide as well as too narrow.", "With spin–orbit coupling a gap in r²SCAN+rVV10 is usually too narrow, so it needn't be nearer the real one than the gap without."], "caution": "Some of these results are doubtful; see the notes after them.", "values": {"host_band_gap_eV": 0.46, "p_type_limit_above_valence_band_eV": -0.33, "n_type_limit_below_conduction_band_eV": 0.08, "growth_for_these_limits": "the best for each doping"}, "structure": {"cell": {"a": 4.156, "c": 30.055}, "sites": [["Sb", "6c", 0, 0, 0.3887], ["Te", "6c", 0, 0, 0.2199], ["S", "3a", 0, 0, 0]], "relaxed_in": "r²SCAN+rVV10", "starting_structure": "a calculated one from the Alexandria database"}, "ground_state": {"method": "r²SCAN+rVV10", "program": "our DFT code", "energy_above_hull_meV_per_atom": 2, "magnetic_order": "none"}, "notes_on_the_results": {"notes": ["The limits are from vacancies of Sb, Te and S; interstitial Sb, Te and S; the antisites S on Sb, Te on Sb, Sb on S and Sb on Te. Net charges are in brackets, with any spin. With its electrons paired, each is taken at its usual charges. Unpaired electrons are tried where one of those states has a level for them. A listed state needn't be the defect's stable one anywhere in the gap, and at a high charge may include carriers that the host traps beside it. The supercell has 50 atoms, and its images lie 11.0 Å apart. There, at one mean-value k-point, away from Γ, VASP relaxed 24 defect structures with PBEsol, and then, with r²SCAN+rVV10, each defect's best at each charge that it held. A relaxation stops, often at its first step in the second functional, once it is predicted to gain under 4 meV more in the first or 8 meV in the second, and that gain is counted. One that runs out of steps may have up to 50 meV left. The size correction (after Kumagai and Oba) uses a static permittivity of 17 to 156 by axis, from our DFT code's perturbation theory with r²SCAN. That functional gives this crystal a direct gap of only 0.30 eV, so the permittivity is a rough one, from a coarse k-mesh that avoids the points of high symmetry.", "Aligned by the mean electrostatic potential, HSE06's valence-band top lies 0.14 eV below r²SCAN+rVV10's, and its conduction-band bottom 0.07 eV above r²SCAN+rVV10's, whose gap is 0.25 eV with the supercell's settings. Spin–orbit coupling is left out, and may narrow that gap by up to a few tenths of an eV. The chemical potentials are bounded by the crystal's competing phases, calculated in our DFT code with r²SCAN+rVV10 at 0 K. Any lower form of its own formula is ignored. These energies put the crystal 2 meV per atom above its competing phases of other formulas, which is within the functional's error, so it is taken as level with them, which narrows the chemical potentials' range or fixes them.", "p-type limit: −0.33 eV, counted from the valence-band top into the gap, and so inside the band. Only with the Fermi level there would the S vacancy (2+) cost nothing. This is with chemical potentials, counted from the elements at 0 K, of −0.32 eV for Sb, 0.00 eV for Te and −0.32 eV for S, in equilibrium with elemental Te, solid Sb₂S₃ from the Materials Project and solid Sb₂Te₃ from the Materials Project.", "In that growth, with the Fermi level at the valence-band top, the formation energies, in the order in which the donors would pin it, are 0.66 eV for the S vacancy (2+), 1.07 eV for interstitial Sb (3+), 0.47 eV for Te on Sb (+), 0.99 eV for the Te vacancy (2+), 2.48 eV for interstitial Sb (5+), 2.35 eV for interstitial Sb (4+, spin 1/2) and 2.04 eV for S on Sb (+). Where a defect costs more at a greater charge, by these energies it never takes that charge with the Fermi level in the gap. Around the S vacancy (2+), its 6 nearest Sb (at first 2.92 Å away) move about 0.05 Å inwards.", "n-type limit: 0.08 eV, counted from the conduction-band bottom into the gap. With the Fermi level there, the Sb vacancy (3−) costs nothing. By HSE06's edges that is too near the edge to tell whether n-type doping is hindered. This is with chemical potentials, counted from the elements at 0 K, of 0.00 eV for Sb, −0.21 eV for Te and −0.53 eV for S, in equilibrium with elemental Sb, solid Sb₂S₃ from the Materials Project and solid Sb₂Te₃ from the Materials Project.", "In that growth, with the Fermi level at the conduction-band bottom, the formation energies, in the order in which the acceptors would pin it, are −0.25 eV for the Sb vacancy (3−), −0.07 eV for Sb on Te (−), 0.66 eV for the S vacancy (3−, spin 1/2), 0.37 eV for Sb on S (−), 1.23 eV for the S vacancy (2−), 2.67 eV for interstitial S (2−), 3.10 eV for interstitial Te (2−) and 2.53 eV for interstitial S (−, spin 1/2). Where a defect costs more at a greater charge, by these energies it never takes that charge with the Fermi level in the gap. Around the Sb vacancy (3−), its 3 nearest S (at first 2.92 Å away) move about 0.1 Å outwards, and its 3 nearest Te (at first 2.97 Å away) move about 0.1 Å inwards.", "The S vacancy (−), the Te vacancy (2−), the Te vacancy (−) and interstitial Te (−) are left out, since each doesn't hold that charge here, and gives electrons to the conduction band or to distant atoms. Whether a defect holds a charge was tested only in PBEsol or r²SCAN, so a state that is left out might be held with the Fermi level between r²SCAN's band edge and HSE06's. A hole or an electron in a wide orbital that is made of a band's own states is taken to move with that band's edge from r²SCAN to HSE06. The formation energies above include that change, which is 0.28 eV for interstitial Sb (5+), 0.14 eV for interstitial Sb (4+, spin 1/2), 0.28 eV for S on Sb (+), 0.14 eV for the S vacancy (3−, spin 1/2) and 0.14 eV for interstitial S (−, spin 1/2)."]}, "run_times": {"this_property": ["Our DFT code, r²SCAN single point, 2 runs (5 atoms): 6 s (100 k-points) and 8 s (338 k-points) on 4 vCPUs (AMD EPYC).", "Our DFT code, r²SCAN single point with band energies, 4 runs (5 atoms): from 4 s (121 k-points, bands at 4 k-points) to 7 s (169 k-points, bands at 88 k-points) on 4 vCPUs (AMD EPYC), summing to 23 s.", "Our DFT code, HSE06 single point with band energies (5 atoms, 100 k-points, bands at 4 k-points): 38 s on 16 vCPUs (AMD EPYC).", "Our DFT code, r²SCAN DFPT permittivity and Born charges with their ground state (5 atoms, 64 k-points): 3.6 min on 4 vCPUs (AMD EPYC).", "Our DFT code, r²SCAN DFPT Γ-point phonons with their ground state (5 atoms, 64 k-points): 7.0 min on 4 vCPUs (AMD EPYC).", "pydefect, finite-size charge corrections, 39 runs: 2 to 4 s each on 4 vCPUs, summing to 2.0 min.", "Its runs, timed or not, include those on the perfect crystal, and any on an element, but not those behind its hull of competing phases."]}}